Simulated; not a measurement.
{"formula": "Rb2NaCuBr5", "space_group": "Cmc2_1", "property": "relaxed structure and formation energy", "method": {"name": "r²SCAN+U+rVV10 (U = 3 eV on Cu)", "program": "dft", "known_error": "On oxides, oxysalts and halides of mono- and divalent Cu in our tests, each left out of the fit of its elements' energies, it missed measured formation enthalpies by 0.02 eV per atom on average. Its competing phases and elements may have used any of our builds. Put on one zero, their energies agreed within 0.13 meV per atom in nine of ten, but about one magnetic run in fifty ended in another state."}, "notes": ["A learned potential took the relaxation's first steps, and DFT finished it. No distortion of lower symmetry was looked for, except any that an order of spins or orbitals brings, so the crystal may be unstable against one.", "The hull is built from a list of measured and predicted phases of these elements, in the same method. Most of those were relaxed by a learned potential and then loosely by DFT, which in a few left the potential's cell as it was.", "The energies of the metals with a U, and of O₂, F₂ and Cl₂, each have a shift that is fitted to measured formation enthalpies.", "A label such as Rb1 counts that element's sites, in the structure's order.", "The formation energy is relative to bcc Rb, bcc Na, Cu's fitted energy and solid Br₂.", "Our list of phases has no other structure of this formula, so none was compared.", "In our tests on five chlorides and bromides, the gap in r²SCAN with a U was up to 1.5 eV too narrow.", "r²SCAN+U+rVV10 can choose the wrong magnetic order, or give one to a crystal that really has none."], "caution": "Some of these results are doubtful; see the notes after them.", "structure": {"cell": {"a": 4.392, "b": 19.436, "c": 13.663}, "sites": [["Rb", "4a", 0, 0.1285, 0], ["Rb", "4a", 0, 0.1308, 0.3623], ["Na", "4a", 0, 0.2105, 0.7031], ["Cu", "4a", 0, 0.4299, 0.0676], ["Br", "4a", 0, 0.0476, 0.6408], ["Br", "4a", 0, 0.3045, 0.3364], ["Br", "4a", 0, 0.3081, 0.0522], ["Br", "4a", 0, 0.357, 0.6826], ["Br", "4a", 0, 0.5024, 0.9303]], "relaxed_in": "r²SCAN+U+rVV10 (U = 3 eV on Cu)", "before_relaxation": {"source": "a calculated one from the Alexandria database", "space_group": "Cmc2_1", "cell": {"a": 4.357, "b": 20.292, "c": 14.337}, "sites": [["Rb", "4a", 0, 0.1272, 0], ["Rb", "4a", 0, 0.1354, 0.3598], ["Na", "4a", 0, 0.2047, 0.7064], ["Cu", "4a", 0, 0.4357, 0.0857], ["Br", "4a", 0, 0.0432, 0.6616], ["Br", "4a", 0, 0.3063, 0.3405], ["Br", "4a", 0, 0.3185, 0.0544], ["Br", "4a", 0, 0.346, 0.68], ["Br", "4a", 0, 0.4944, 0.9409]]}}, "values": {"formation_energy_eV_per_atom": -1.383, "energy_above_hull_meV_per_atom": 58, "band_gap_eV": 0.18, "gap_is_direct": false, "least_direct_gap_eV": 0.3, "density_g_per_cm3": 3.74, "volume_Å3_per_atom": 32.4, "magnetic_order": "ferromagnetic", "kind_of_order_is_decided_in_this_method": false, "net_moment_μB_per_formula_unit": 1.0, "dimensions_of_bonding": 3, "is_polar": true, "nearest_neighbours_Å": {"Cu–Br": 2.35, "Na–Br": 2.86, "Rb–Br": 3.3}, "neighbours": {"Rb1": "8 Br at 3.34 to 3.92 Å", "Rb2": "7 Br at 3.30 to 3.60 Å [1 more Br at 4.13 Å]", "Na": "6 Br at 2.86 to 3.28 Å [NaBr₆ octahedron, uneven bonds, angles 73 to 100°]", "Cu": "4 Br (1 at 2.35, 1 at 2.38 and 2 at 2.45 Å) [CuBr₄ tetrahedron, angles 102 to 127°]", "Br1": "2 Cu at 2.45 Å (127° apart), 1 Na at 3.28 Å and 1 Rb at 3.92 Å", "Br2": "2 Na at 2.87 Å (100° apart) and 3 Rb at 3.39 Å", "Br3": "1 Cu at 2.38 Å, 2 Na at 3.03 Å and 3 Rb (1 at 3.56 and 2 at 3.60 Å)", "Br4": "1 Na at 2.86 Å and 4 Rb (2 at 3.30 and 2 at 3.34 Å)", "Br5": "1 Cu at 2.35 Å and 4 Rb (2 at 3.42 and 2 at 3.52 Å)"}, "shortest_distances_of_other_pairs_Å": {"Rb–Cu": 3.75, "Na–Cu": 3.96}, "lowest_mixture_of_other_formulas": [{"formula": "Rb3Cu2Br7", "space_group": "Ccce", "share_of_atoms": 0.667, "formation_energy_eV_per_atom": -1.231, "structure_is_by_analogy": true}, {"formula": "NaBr", "space_group": "Fm-3m", "share_of_atoms": 0.222, "formation_energy_eV_per_atom": -1.8, "structure_is_from": "the Materials Project"}, {"formula": "RbBr", "space_group": "Pm-3m", "share_of_atoms": 0.111, "formation_energy_eV_per_atom": -1.985, "structure_is_from": "the Materials Project"}], "energy_above_that_mixture_meV_per_atom": 58}, "notes_on_the_results": {"notes": ["Through its 6 Br, Na shares edges with 2 Na and 2 Cu. Through its 4 Br, Cu shares edges with 2 Na, and corners with 2 Cu (Cu–Br–Cu 127°). That count leaves out Rb.", "The RbBr in the mixture lies 3 meV per atom below its usual form, which is in space group Fm-3m (COD 9009737).", "The magnetic order is undecided, since the lowest states are too close to rank with confidence.", "Occupations of the d shells' natural orbitals, out of 1 for each spin, with U = 3 eV on Cu: Cu, majority 1.00 × 5 and minority 1.00 × 2, 0.99 × 2, 0.57.", "The electrons with a U may settle in several states, and this is the lowest that a search found in this cell.", "The band gap is indirect, from Γ to the zone-boundary point k = (0.5, 0.5, 0). Both edges of the gap belong to the minority spin. The least direct gap within one spin lies at Γ. Here k is in the reciprocal axes of the conventional cell."]}, "run_times": {"relaxation_and_ground_state": ["The learned potential PET-MAD, first guess at the structure, which DFT may not use (18 atoms): 12 s on 4 vCPUs (Intel Xeon).", "r²SCAN+U+rVV10 single point, 5 runs (18 atoms): from 34 s (10 k-points, spin-polarised, light settings) to 94 s (20 k-points, spin-polarised) on 4 vCPUs (Intel Xeon), summing to 4.9 min.", "r²SCAN+U+rVV10 single point, 15 runs (spin-polarised): from 18 s (18 atoms, 40 k-points, light settings) to 5.3 min (72 atoms, 32 k-points, light settings) on 16 vCPUs (Intel Xeon), summing to 17 min.", "r²SCAN+U+rVV10 search for the lowest filling of the orbitals, 2 runs (18 atoms, 10 k-points, spin-polarised, light settings): 72 s to 17 min each on 4 vCPUs (Intel Xeon).", "r²SCAN+U+rVV10 relaxation (18 atoms, 80 k-points, spin-polarised, 7 steps): 2.4 min on 16 vCPUs (Intel Xeon).", "r²SCAN+U+rVV10 single point with band energies, 2 runs (18 atoms, 80 k-points, spin-polarised): 35 s (bands at 10 k-points) and 71 s (bands at 50 k-points) on 16 vCPUs (Intel Xeon).", "Together these used 7.3 vCPU-hours."]}}